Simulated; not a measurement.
{"formula": "Ca2RuCu3Ge4", "space_group": "P-4m2", "property": "electric field gradients and quadrupole couplings", "method": {"name": "r²SCAN", "program": "dft", "known_error": "In our tests on 74 crystals, 83 quadrupole couplings of various elements lay typically 10% from the measured ones, and within 25% four times in five, though small ones can be far off."}, "notes": ["The gradients are for atoms at rest. Vzz is the tensor's principal value of largest size. A coupling is the size of eQVzz/h, for the isotope's tabulated quadrupole moment Q (Stone, IAEA, INDC(NDS)-0833, 2021). A site's number counts its element's sites in the structure's order."], "caution": "Some of these results are doubtful; see the notes after them.", "values": {"sites": {"Ca": {"Vzz_1e21_V_per_m2": -0.52, "asymmetry": 0.28, "isotope": "43Ca", "quadrupole_coupling_size_MHz": 0.512, "highest_NQR_line_MHz": 0.109}, "Ru": {"Vzz_1e21_V_per_m2": -4.55, "asymmetry": 0.0, "isotope": "101Ru", "quadrupole_coupling_size_MHz": 50.6, "highest_NQR_line_MHz": 15.2}, "Cu1": {"Vzz_1e21_V_per_m2": 2.78, "asymmetry": 0.0, "Vzz_axis": "along c", "isotope": "63Cu", "quadrupole_coupling_size_MHz": 14.8, "highest_NQR_line_MHz": 7.39}, "Cu2": {"Vzz_1e21_V_per_m2": -0.81, "asymmetry": 0.28, "Vzz_axis": "along c (towards a neighbouring Ge)", "isotope": "63Cu", "quadrupole_coupling_size_MHz": 4.3, "highest_NQR_line_MHz": 2.18}, "Ge1": {"Vzz_1e21_V_per_m2": -10.9, "asymmetry": 0.0, "isotope": "73Ge", "quadrupole_coupling_size_MHz": 51.7, "highest_NQR_line_MHz": 8.61}, "Ge2": {"Vzz_1e21_V_per_m2": -11.4, "asymmetry": 0.0, "isotope": "73Ge", "quadrupole_coupling_size_MHz": 53.9, "highest_NQR_line_MHz": 8.99}, "Ge3": {"Vzz_1e21_V_per_m2": 6.16, "asymmetry": 0.37, "isotope": "73Ge", "quadrupole_coupling_size_MHz": 29.2, "highest_NQR_line_MHz": 4.81}}}, "structure": {"cell": {"a": 4.097, "c": 10.312}, "sites": [["Ca", "2g", 0, 0.5, 0.2544], ["Ru", "1a", 0, 0, 0], ["Cu", "1b", 0.5, 0.5, 0], ["Cu", "2g", 0, 0.5, 0.6348], ["Ge", "1c", 0.5, 0.5, 0.5], ["Ge", "1d", 0, 0, 0.5], ["Ge", "2g", 0, 0.5, 0.8687]], "relaxed_in": "r²SCAN", "starting_structure": "a calculated one from the Alexandria database"}, "ground_state": {"method": "r²SCAN", "program": "dft", "energy_above_hull_meV_per_atom": 59, "magnetic_order": "none"}, "notes_on_the_results": {"notes": ["At Cu2, a coarser mesh of k-points changes the gradient by 8%.", "By Löwdin's projections, Cu1's d orbitals hold 9.68 electrons, and dxy + dx²−y² − (dxz + dyz)/2 − dz² is −0.02, with z along the axis of Vzz; Cu2's d orbitals hold 9.69 electrons, and dxy + dx²−y² − (dxz + dyz)/2 − dz² is 0.00, with z along the axis of Vzz. These counts move charge from anions to cations, so they compare only between sites with like neighbours, and to about 0.03 electron. A positive imbalance makes Vzz more positive, but uneven p orbitals, which aren't counted, often outweigh it.", "At Ca, Ru, Ge1, Ge2 and Ge3, a coarser mesh of k-points may change the gradient by up to a quarter, or by 0.04 × 10²¹ V/m² where it is small."]}, "run_times": {"this_property": ["r²SCAN single point with electric field gradients (10 atoms, 2,250 k-points): 40 s on 16 vCPUs (AMD EPYC).", "r²SCAN single point with electric field gradients (10 atoms, 1,024 k-points): 72 s on 4 vCPUs (AMD EPYC).", "r²SCAN single point (10 atoms, 486 k-points): 60 s on 4 vCPUs (AMD EPYC).", "Together these used 19 vCPU-minutes."]}}